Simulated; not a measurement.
{"material": "amorphous SiO₂/largely crystalline HfO₂ with an oxide layer of 75% Nb and 25% Te", "family": "dipole layers between amorphous silica and largely crystalline hafnia", "design": {"dopant": "Te", "codopant": "Nb", "share": 75}, "added_cations_1e14_per_cm2": {"Nb": 5.44, "Te": 1.81}, "method": "Learned potentials made this structure. NEP89 quenched the two films, and PET-MAD relaxed them, and then, with every mass set to 25 u, melted the middle of the stack at 5000 K, held it at 3200 K for 4.5 ps, cooled it to 1400 K in 9 ps and then to 100 K, and relaxed it. r²SCAN at 500 eV (PAW, Γ point, dipole correction) then relaxed it for up to 12 steps, towards 0.12 eV/Å. Atoms tagged 0 stayed where the potentials put them, and those tagged 2 moved as one body. The undoped stacks' and crystalline oxides' values were calculated beforehand in the DFT code, with the same PAW files. A threshold shift is the vacuum step of a blank, which is the same stack with a layer of HfO₂, less this stack's.", "check_against_measurements": "This method missed its check: for six elements, differences between mean shifts were 0.32 V off, where 0.25 was allowed and predicting no change gives 0.44. That supports a large change's direction, and not its size. The other quantities are unchecked. No measured shift was compared for Nb. No measured shift was compared for Te.", "limits": "There is no silicon channel, gate metal or fixed charge, and the layer was put at the interface by hand. The potentials have no explicit long-range electrostatics. PET-MAD's energies favour large dipoles more than r²SCAN's do, so it probably exaggerates differences between layers. The slab's free faces can set its gap. The melt's height is fixed by an assumed volume for each oxide, which the added thickness mostly repeats.", "note": "This is one small glass. Its step scatters from glass to glass by 0.6 to 1.2 V, depending on the layer, so only the mean of many is a prediction. A state's shares are as the DFT code divides it among the atoms, and another division would give other shares.", "zero_of_the_shifts": "The blank only adds HfO₂ to HfO₂, which should shift nothing, yet its vacuum step lies 0.26 ± 0.05 V from that of the stack with no layer, for an unknown cause. So the zero of these shifts is unsure by about that much, and those from the blank were mostly more negative than the measured ones.", "threshold_shift_of_all_cells_V": {"mean": -0.487, "standard_error": 0.064, "cells": 126, "mean_from_the_stack_with_no_layer": -0.21}, "r2SCAN": {"vacuum_step_hafnia_less_silica_eV": -1.322, "slab_gap_eV": 3.293, "highest_filled_state_shares": {"O": 0.94, "Si": 0.0, "Hf": 0.05, "Nb": 0.01, "Te": 0.0}, "lowest_empty_state_shares": {"O": 0.41, "Si": 0.01, "Hf": 0.05, "Nb": 0.14, "Te": 0.38}, "threshold_shift_V": -0.455, "largest_force_left_eV_per_angstrom": 1.209, "dopants": {"Nb": {"effective_coordination_number": 5.31, "oxygen_bond_angstrom": 1.963, "share_of_its_oxygens_on_Si": 0.27, "share_of_its_oxygens_on_Hf": 0.7}, "Te": {"effective_coordination_number": 3.37, "oxygen_bond_angstrom": 1.935, "share_of_its_oxygens_on_Si": 0.43, "share_of_its_oxygens_on_Hf": 0.43}}, "Si_O_Si_bridges": 38, "oxygens_on_one_Si": 20, "O_O_bonds": 0}, "structure_from_the_learned_potentials": {"cell_angstrom": [10.5, 10.5, 30.0], "elements": "O O Si O Si Si Si O O O O Si O O O O O O O Si O Si O Si O Si Si O O Si O Si O O O O O Si O O Si O Si Si O O Si O O O O Si Si O O O Si O Si O O O O O O O O Si O Si Si O O O O O Hf O O Hf Hf Hf O O Hf O O O O O Hf O O Hf Hf Hf Hf O O O O O Hf O Hf O O O Hf O O O O O O O Hf Hf Hf Hf Hf O Hf Hf O O O O O O Hf O O Hf O O O Hf O O Hf O O O Nb O O Nb O O O Te O O O O Nb O O O O Nb O O Te Nb O Nb O O O", "tags": "101011100100100101101010100100100100001110111010000001001110011101100010112121111111211222211212121111211221211222221111112121111111211112211111111111111111111111111111111", "positions_angstrom": [[3.556, 1.222, 9.803], [4.858, 1.587, 7.471], [4.899, 6.768, 9.358], [4.294, 5.002, 6.549], [3.155, 2.38, 15.434], [2.92, 1.625, 11.255], [2.836, 5.02, 18.991], [9.667, 4.363, 5.953], [8.791, 8.791, 8.097], [1.299, 1.266, 11.136], [9.619, 6.216, 7.617], [8.195, 3.984, 6.574], [3.475, 3.932, 15.927], [8.882, 0.385, 5.002], [7.023, 5.058, 6.218], [2.814, 5.475, 12.565], [2.601, 3.229, 5.738], [9.682, 8.836, 12.315], [8.452, 4.552, 10.768], [2.325, 1.642, 5.838], [4.202, 5.578, 18.285], [7.65, 1.052, 5.848], [4.17, 5.655, 10.306], [9.894, 7.629, 8.353], [9.853, 6.3, 12.225], [5.708, 5.776, 6.806], [1.197, 8.036, 6.077], [4.839, 0.841, 18.181], [0.794, 8.129, 7.675], [0.125, 5.529, 6.523], [5.47, 7.984, 10.253], [8.999, 10.402, 8.102], [2.305, 1.253, 7.441], [9.15, 1.274, 11.784], [0.942, 1.291, 5.096], [7.701, 0.554, 7.4], [5.988, 5.991, 8.394], [3.509, 1.893, 8.348], [6.34, 6.562, 16.871], [7.787, 7.916, 14.582], [7.564, 1.088, 11.341], [0.524, 9.231, 5.225], [9.297, 7.568, 11.386], [6.497, 8.72, 11.264], [8.882, 9.37, 16.26], [8.339, 3.732, 8.171], [0.388, 6.704, 15.946], [3.242, 3.494, 8.358], [4.696, 9.592, 6.914], [5.389, 7.23, 6.144], [7.774, 2.646, 5.795], [4.857, 0.524, 6.213], [4.173, 8.086, 6.822], [0.122, 7.449, 14.533], [3.883, 7.493, 8.316], [3.593, 0.827, 5.229], [8.501, 3.331, 9.7], [7.674, 7.585, 11.347], [3.834, 4.69, 11.563], [1.544, 5.079, 7.183], [6.196, 0.616, 5.315], [5.448, 8.659, 17.802], [7.403, 2.196, 10.142], [10.01, 7.474, 9.949], [0.556, 6.672, 5.457], [10.037, 2.735, 9.82], [0.576, 4.714, 13.939], [10.387, 0.167, 5.582], [2.803, 8.039, 5.961], [2.924, 4.26, 6.953], [10.273, 1.313, 10.585], [10.269, 0.291, 7.192], [5.046, 2.816, 21.725], [8.425, 1.103, 22.254], [6.082, 4.595, 23.174], [7.592, 9.953, 20.604], [1.808, 6.341, 24.151], [4.976, 6.262, 21.738], [8.812, 0.24, 14.162], [0.807, 6.225, 20.888], [5.29, 0.307, 13.583], [3.887, 9.637, 18.57], [6.171, 10.199, 15.516], [8.56, 8.122, 22.19], [9.493, 1.093, 23.929], [5.793, 3.201, 17.216], [7.557, 2.215, 15.62], [6.081, 1.095, 23.181], [8.279, 2.842, 24.275], [3.137, 8.093, 24.112], [6.97, 6.347, 22.556], [1.846, 9.75, 18.793], [8.488, 4.305, 13.526], [1.808, 9.839, 24.154], [4.147, 8.089, 22.2], [6.971, 2.844, 22.556], [1.561, 2.734, 20.466], [8.277, 6.337, 24.271], [6.973, 7.335, 20.681], [7.831, 8.041, 18.45], [9.159, 3.794, 17.744], [9.803, 9.828, 19.556], [9.494, 4.593, 23.916], [3.169, 3.253, 11.273], [0.504, 2.66, 17.392], [3.133, 1.091, 24.102], [0.056, 2.835, 23.213], [7.788, 2.744, 20.465], [6.971, 9.845, 22.559], [8.391, 4.727, 22.128], [2.453, 6.373, 22.221], [8.276, 9.839, 24.282], [0.055, 6.34, 23.215], [0.055, 9.839, 23.224], [6.08, 8.095, 23.183], [0.768, 4.588, 24.989], [4.102, 4.54, 22.302], [4.048, 1.099, 22.236], [1.214, 9.966, 20.659], [8.608, 4.443, 19.641], [5.88, 7.001, 19.038], [4.536, 1.562, 15.184], [9.493, 8.093, 23.925], [8.64, 4.076, 15.646], [3.135, 4.595, 24.101], [9.612, 5.752, 16.151], [7.619, 0.718, 17.602], [2.527, 9.655, 22.243], [2.14, 1.694, 16.459], [10.468, 2.167, 19.223], [5.168, 4.958, 16.569], [5.014, 9.884, 21.775], [0.767, 1.093, 24.998], [7.06, 8.495, 16.501], [6.644, 4.605, 15.053], [0.359, 8.161, 20.971], [0.326, 1.129, 21.277], [1.807, 2.84, 24.149], [0.766, 8.087, 24.996], [4.183, 8.148, 19.995], [8.95, 1.048, 20.288], [3.16, 4.332, 20.434], [9.405, 6.371, 19.962], [2.541, 2.842, 22.316], [8.758, 8.254, 20.11], [3.082, 9.467, 16.658], [2.468, 2.909, 14.041], [8.898, 0.852, 15.912], [0.63, 7.906, 17.029], [0.64, 9.853, 15.019], [10.025, 2.599, 15.564], [9.834, 4.423, 12.24], [6.906, 5.214, 19.187], [6.598, 1.344, 12.612], [9.639, 0.209, 9.573], [3.699, 0.844, 12.435], [6.012, 1.363, 16.85], [1.845, 6.256, 19.22], [5.744, 9.072, 12.66], [2.882, 1.025, 20.456], [10.428, 0.704, 17.204], [2.338, 4.836, 14.312], [5.237, 4.444, 12.428], [7.148, 10.122, 10.723], [6.104, 5.715, 13.594], [9.4, 8.858, 14.227], [0.273, 4.289, 20.755], [1.249, 9.687, 16.748], [1.803, 5.886, 15.859], [1.988, 3.704, 18.427], [4.524, 5.909, 14.666]]}, "structure_after_r2SCAN": {"cell_angstrom": [10.5, 10.5, 30.0], "elements": "O O Si O Si Si Si O O O O Si O O O O O O O Si O Si O Si O Si Si O O Si O Si O O O O O Si O O Si O Si Si O O Si O O O O Si Si O O O Si O Si O O O O O O O O Si O Si Si O O O O O Hf O O Hf Hf Hf O O Hf O O O O O Hf O O Hf Hf Hf Hf O O O O O Hf O Hf O O O Hf O O O O O O O Hf Hf Hf Hf Hf O Hf Hf O O O O O O Hf O O Hf O O O Hf O O Hf O O O Nb O O Nb O O O Te O O O O Nb O O O O Nb O O Te Nb O Nb O O O", "tags": "101011100100100101101010100100100100001110111010000001001110011101100010112121111111211222211212121111211221211222221111112121111111211112211111111111111111111111111111111", "positions_angstrom": [[3.52, 1.181, 9.786], [4.858, 1.587, 7.471], [4.901, 6.769, 9.353], [4.294, 5.002, 6.549], [2.864, 2.51, 15.256], [2.872, 1.644, 11.217], [2.206, 5.082, 18.915], [9.667, 4.363, 5.953], [8.791, 8.791, 8.097], [1.25, 1.309, 11.133], [9.619, 6.216, 7.617], [8.195, 3.984, 6.574], [3.046, 4.052, 15.847], [8.882, 0.385, 5.002], [7.023, 5.058, 6.218], [2.723, 5.524, 12.358], [2.601, 3.229, 5.738], [9.488, 8.638, 12.526], [8.169, 4.524, 10.784], [2.325, 1.642, 5.838], [3.526, 5.692, 18.212], [7.65, 1.052, 5.848], [4.212, 5.613, 10.248], [9.894, 7.629, 8.353], [9.829, 6.162, 12.028], [5.708, 5.776, 6.806], [1.197, 8.036, 6.077], [4.28, 1.113, 18.119], [0.794, 8.129, 7.675], [0.125, 5.529, 6.523], [5.4, 7.998, 10.276], [8.999, 10.402, 8.102], [2.305, 1.253, 7.441], [9.08, 1.22, 11.796], [0.942, 1.291, 5.096], [7.701, 0.554, 7.4], [5.988, 5.991, 8.394], [3.509, 1.893, 8.348], [5.491, 6.894, 16.955], [7.149, 7.898, 14.767], [7.51, 1.056, 11.314], [0.524, 9.231, 5.225], [9.202, 7.511, 11.406], [6.425, 8.723, 11.291], [8.45, 9.368, 16.329], [8.339, 3.732, 8.171], [0.2, 6.411, 16.023], [3.242, 3.494, 8.358], [4.696, 9.592, 6.914], [5.389, 7.23, 6.144], [7.774, 2.646, 5.795], [4.857, 0.524, 6.213], [4.173, 8.086, 6.822], [-0.859, 6.933, 14.875], [3.883, 7.493, 8.316], [3.593, 0.827, 5.229], [8.397, 3.331, 9.709], [7.569, 7.544, 11.383], [3.828, 4.682, 11.506], [1.544, 5.079, 7.183], [6.196, 0.616, 5.315], [4.998, 9.049, 18.101], [7.36, 2.122, 10.082], [9.936, 7.564, 9.972], [0.556, 6.672, 5.457], [9.948, 2.812, 9.939], [0.421, 4.746, 13.787], [10.387, 0.167, 5.582], [2.803, 8.039, 5.961], [2.924, 4.26, 6.953], [10.215, 1.348, 10.614], [10.269, 0.291, 7.192], [4.361, 2.879, 21.594], [7.761, 1.169, 22.081], [5.388, 4.658, 23.029], [6.947, 10.043, 20.448], [1.113, 6.404, 24.006], [4.29, 6.336, 21.55], [8.447, 0.114, 14.178], [0.098, 6.262, 20.766], [5.195, 0.425, 13.564], [3.252, 9.956, 18.702], [5.972, 10.421, 15.607], [7.851, 8.18, 22.081], [8.798, 1.155, 23.784], [5.375, 3.416, 17.191], [7.054, 2.293, 15.521], [5.386, 1.157, 23.036], [7.584, 2.905, 24.131], [2.443, 8.156, 23.968], [6.276, 6.41, 22.411], [1.178, 9.694, 18.746], [8.091, 4.682, 13.628], [1.114, 9.901, 24.01], [3.446, 8.158, 22.095], [6.277, 2.906, 22.412], [0.864, 2.809, 20.258], [7.582, 6.4, 24.126], [6.258, 7.534, 20.567], [7.429, 8.044, 18.334], [8.185, 3.899, 17.754], [9.164, 9.914, 19.426], [8.8, 4.656, 23.771], [3.199, 3.245, 11.169], [0.129, 2.78, 17.08], [2.439, 1.154, 23.957], [-0.638, 2.898, 23.068], [7.057, 2.819, 20.363], [6.277, 9.908, 22.414], [7.685, 4.8, 21.98], [1.767, 6.426, 22.092], [7.582, 9.902, 24.137], [-0.639, 6.403, 23.07], [-0.64, 9.901, 23.079], [5.386, 8.157, 23.038], [0.074, 4.651, 24.844], [3.418, 4.603, 22.175], [3.372, 1.167, 22.115], [0.492, 10.035, 20.56], [7.747, 4.587, 19.594], [5.01, 7.169, 19.064], [4.264, 1.672, 15.176], [8.799, 8.156, 23.78], [8.124, 4.052, 15.771], [2.441, 4.657, 23.956], [10.135, 4.897, 16.443], [7.22, 0.98, 17.758], [1.84, 9.747, 22.119], [1.723, 1.885, 16.177], [9.919, 2.214, 18.848], [4.633, 5.157, 16.529], [4.339, 9.944, 21.61], [0.073, 1.156, 24.853], [6.495, 8.654, 16.64], [6.332, 4.965, 15.244], [-0.354, 8.217, 20.869], [-0.363, 1.261, 21.037], [1.112, 2.903, 24.004], [0.072, 8.15, 24.851], [3.356, 8.234, 19.928], [8.234, 1.149, 20.006], [2.512, 4.382, 20.34], [8.686, 6.409, 19.966], [1.856, 2.838, 22.154], [8.12, 8.352, 20.029], [2.575, 9.64, 16.744], [2.44, 3.038, 13.774], [8.365, 0.83, 15.864], [0.265, 7.653, 17.076], [0.259, 9.294, 14.936], [9.446, 2.569, 15.43], [9.441, 4.378, 12.364], [6.06, 5.368, 19.21], [6.51, 1.39, 12.546], [9.627, 0.264, 9.558], [3.621, 0.87, 12.423], [5.569, 1.594, 16.929], [1.142, 6.255, 19.127], [5.662, 9.178, 12.662], [2.306, 0.966, 20.23], [10.095, 0.656, 16.828], [2.19, 4.972, 14.102], [5.163, 4.467, 12.473], [7.138, 10.076, 10.725], [5.905, 5.863, 13.613], [8.922, 8.64, 14.389], [-0.382, 4.301, 20.654], [0.731, 9.484, 16.734], [1.714, 6.216, 15.516], [1.48, 3.745, 18.294], [4.211, 5.948, 14.549]]}, "run_times": ["melt and quench of 2 cells with the learned potential PET-MAD, 64 runs (171 atoms): 3,088 to 7,959 s each on 4 vCPUs (AMD EPYC, Intel Xeon).", "r²SCAN relaxation, 128 runs (171 atoms): 127 to 1,144 s each on 16 vCPUs (AMD EPYC, Intel Xeon).", "HSE06 single point, 4 runs (171 atoms): 452 to 833 s each on 16 vCPUs (AMD EPYC, Intel Xeon)."]}